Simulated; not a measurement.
{"formula": "C10H11NO2S", "space_group": "P-1", "property": "spin–orbit splittings at the band edges", "method": {"name": "r²SCAN with spin–orbit coupling", "program": "dft", "known_error": "In our tests on 11 semiconductors with no atom heavier than tellurium, r²SCAN's split-off energies were typically 5% under the measured ones (in Carrier and Wei, arXiv:cond-mat/0403409), while its gaps are usually too narrow, and its spin splittings have had only one test against measurement (Sakano et al., arXiv:1205.3005)."}, "notes": ["The bands, and so the gap, were made self-consistent with spin–orbit coupling, with no atom moved.", "The crystal has an inversion, which with time reversal keeps every level twofold, so no band's spins are split.", "Coordinates of k are in the reciprocal axes of the conventional cell.", "The remaining notes are on the crystal's structure and ground state.", "In a crystal of molecules, the gap in r²SCAN+rVV10 was typically 35 to 45% narrower than by G₀W₀ in our tests."], "values": {"r²SCAN_gap_without_the_coupling_eV": 3.59, "r²SCAN_gap_with_the_coupling_eV": 3.58, "valence_top_at": "near k = (0.42, 0.29, −0.33)", "conduction_bottom_at": "near k = (0.13, −0.08, 0.25)", "valence_spin_splitting_meV": 0, "valence_spin_splitting_coefficient_α_eV_Å": 0, "conduction_spin_splitting_meV": 0, "conduction_spin_splitting_coefficient_α_eV_Å": 0}, "structure": {"cell": {"a": 5.707, "b": 7.936, "c": 11.135, "alpha": 72.95, "beta": 86.91, "gamma": 77.58}, "sites": [["C", "2i", 0.0478, 0.4443, 0.3393], ["C", "2i", 0.0763, 0.2231, 0.9436], ["C", "2i", 0.078, 0.1568, 0.3002], ["C", "2i", 0.1402, 0.8581, 0.6395], ["C", "2i", 0.17, 0.3091, 0.2889], ["C", "2i", 0.1673, 0.574, 0.5984], ["C", "2i", 0.2629, 0.7247, 0.5876], ["C", "2i", 0.3259, 0.0208, 0.7851], ["C", "2i", 0.3808, 0.4087, 0.9085], ["C", "2i", 0.4166, 0.1809, 0.8015], ["H", "2i", -0.0177, 0.1594, 0.8926], ["H", "2i", 0.0422, 0.651, 0.0522], ["H", "2i", 0.1148, 0.1364, 0.0395], ["H", "2i", 0.1219, 0.5624, 0.3307], ["H", "2i", 0.1753, 0.0472, 0.2658], ["H", "2i", 0.2625, 0.47, 0.5581], ["H", "2i", 0.2597, 0.5386, 0.8682], ["H", "2i", 0.341, 0.3198, 0.243], ["H", "2i", 0.3907, 0.3804, 1.0102], ["H", "2i", 0.4297, 0.7398, 0.5387], ["H", "2i", 0.4411, 0.588, 0.1307], ["O", "2i", 0.3184, 0.8874, 0.8717], ["O", "2i", 0.4011, 0.7824, 0.2557], ["N", "2i", 0.2947, 0.2654, 0.8804], ["S", "2i", 0.257, 0.0525, 0.6259]], "relaxed_in": "r²SCAN+rVV10", "starting_structure": "a measured one from the Crystallography Open Database"}, "ground_state": {"method": "r²SCAN+rVV10", "program": "dft", "energy_above_hull_meV_per_atom": 202, "magnetic_order": "none"}, "notes_on_the_results": {"notes": ["Without the coupling, neither edge is a threefold level that lies clear of the other bands, so no split-off energy is given.", "The remaining notes are on the crystal's structure and ground state.", "Its volume ends 5% smaller than in the measured structure from which it began. The calculation leaves out thermal and zero-point expansion."]}, "run_times": {"this_property": ["r²SCAN single point, 2 runs (50 atoms): 6 s (24 k-points) and 19 s (105 k-points) on 16 vCPUs (AMD EPYC).", "r²SCAN single point with band energies, 3 runs (50 atoms, 24 k-points): from 8 s (bands at 15 k-points) to 24 s (bands at 76 k-points) on 16 vCPUs, summing to 44 s.", "r²SCAN+SOC single point with band energies (50 atoms, 24 k-points, with a search for the band edges over many further k-points): 20 s on 16 vCPUs (AMD EPYC).", "Together these used 24 vCPU-minutes."]}}